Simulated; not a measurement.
{"formula": "MgTi4Se8", "space_group": "R-3m", "property": "orbital make-up of the electronic states", "method": {"name": "r²SCAN, with Löwdin's projections of the states", "program": "our DFT code", "known_error": "In our tests on 61 crystals, our DFT code and VASP agreed within 0.05 eV on a centre and 1 point on a share nine times in ten, but another choice of orbitals often changes a share by 10 to 60% of itself, and typically moves a centre by 0.1 eV, or by 0.3 for an early metal's d and 0.7 for a metal's p."}, "notes": ["Our DFT code projects the states on free atoms' orbitals, made orthogonal by Löwdin's method, and our own script averages over energy, so counts and shares are approximate.", "A shell's centre is the mean energy of the middle 80% of its filled states, over all its element's atoms, and its marks are the means around their 10% and 90% points. Its count includes its share of the bonds, so a formally empty shell has one too.", "Energies are from the Fermi level, and states are counted down to −17 eV. A shell may have gaps between its marks, so its centre is a mean and needn't be a level. Weight in a distant band can pull a mark far out, and the centre too.", "Densities of states are of both spins, and are converged to about 5%, except beside narrow peaks and in dips. Those at the Fermi level are averaged over about 0.1 eV, so beside a steep edge they take in its tail.", "The rest of the states lies in shells that aren't named, such as most elements' outer s, or in no orbital, as between the atoms. Most metals' empty p shells aren't projected on, so their neighbours' counts and shares take in part of that weight.", "These states are calculated without spin–orbit coupling, which would split Se 4p.", "The remaining notes are on the crystal's structure and ground state.", "Without a U, r²SCAN can turn an insulating sulfide or selenide with moments into a metal, as r²SCAN did GaV₄S₈ in our tests, though most such metals had no gap in HSE06 either.", "r²SCAN can give a metal moments that are too large, or that the real one lacks, and can choose the wrong order."], "structure": {"cell": {"a": 7.2, "c": 19.447}, "sites": [["Mg", "3a", 0, 0, 0], ["Ti", "3b", 0, 0, 0.5], ["Ti", "9d", 0.5, 0, 0.5], ["Se", "6c", 0, 0, 0.2437], ["Se", "18h", 0.1662, 0.8338, 0.5789]], "relaxed_in": "r²SCAN", "starting_structure": "a calculated one, made by putting other elements into a structure from the Materials Project or the Crystallography Open Database and relaxing it with the learned potential PET-OMat"}, "values": {"filled_shells": {"Ti 3d": {"electrons_per_atom": 2.7, "centre_eV": -3.01, "lower_mark_eV": null, "upper_mark_eV": -0.4}, "Se 4p": {"electrons_per_atom": 4.7, "centre_eV": -3.45, "lower_mark_eV": -5.2, "upper_mark_eV": -1.8}}, "states_at_the_fermi_level_per_eV_per_atom": 0.47, "mean_states_per_eV_per_atom_in_ranges_from_the_fermi_level": {"−1.5 to 0 eV": 0.22, "−0.3 to 0 eV": 0.29, "0 to 0.3 eV": 0.66, "0 to 1.5 eV": 0.99}, "shares_at_the_fermi_level_percent": {"Ti 3d": 84, "Se 4p": 12, "the rest": 4}, "states_at_the_fermi_level_per_eV_per_atom_of_its_element": {"Ti 3d": 1.29, "Se 4p": 0.091}}, "ground_state": {"method": "r²SCAN", "program": "our DFT code", "energy_above_hull_meV_per_atom": 20, "magnetic_order": "ferromagnetic"}, "notes_on_the_results": {"notes": ["Part of Ti 3d lies far down, among the s bands, which pull its lower mark down to −7.1 eV, so that isn't given as a value.", "Within 1.5 eV of the Fermi level the density of states, per eV and atom and averaged over about 0.1 eV, is highest (1.39) at +1.25 eV. Within 1.5 eV of the Fermi level it is lowest (0.095) at −0.80 eV.", "The remaining notes are on the crystal's structure and ground state.", "Another structure of this formula, one from Alexandria in space group C2/m, lies 17 meV per atom below the crystal."]}, "run_times": {"this_property": ["Our DFT code, r²SCAN single point with density of states (13 atoms, 6×6×6 k-mesh, 11×11×11 k-mesh for the density of states, spin-polarised): 44 s on 16 vCPUs (AMD EPYC)."]}}